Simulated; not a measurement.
{"formula": "YBi2RuO8", "space_group": "Cmmm", "property": "magnetic moments under pressure", "method": {"name": "r²SCAN, from cells of slightly less and more volume with the shape and atoms relaxed, at 0 K", "program": "dft", "known_error": "In our tests of r²SCAN on three strongly magnetic metals, the net moment's fall with pressure was within 12% of the measured one in two of them, but three times too small in YFe₂, and in 29 crystals whose d ln m/d ln V was 1 or more, another meta-GGA found no magnetic order in half, and typically differed by a factor of two in the rest."}, "notes": ["The values leave out spin–orbit coupling.", "The remaining notes are on the crystal's structure and ground state.", "Without a U, r²SCAN can turn an insulating oxide or halide with moments into a metal.", "The magnetic orders were compared without spin–orbit coupling, which is strong on Ru, and can change which is lowest.", "r²SCAN can give a metal moments that are too large, or that the real one lacks, and can choose the wrong order."], "structure": {"cell": {"a": 6.97, "b": 7.039, "c": 6.762}, "sites": [["Y", "2a", 0, 0, 0], ["Bi", "4l", 0, 0.5, 0.2575], ["Ru", "2d", 0, 0, 0.5], ["O", "4i", 0, 0.316, 0], ["O", "4j", 0, 0.2779, 0.5], ["O", "8o", 0.1843, 0, 0.2785]], "relaxed_in": "r²SCAN", "starting_structure": "a calculated one from the Alexandria database"}, "values": {"log_moment_slope_with_log_volume": 1.18, "hydrostatic_bulk_modulus_GPa": 141}, "ground_state": {"method": "r²SCAN", "program": "dft", "energy_above_hull_meV_per_atom": 97, "magnetic_order": "antiferromagnetic"}, "notes_on_the_results": {"notes": ["With 2% less and more volume (steps of 0.02 in ln V), and the shape and atoms relaxed, in the same magnetic order, the pressure changes by +2.91 and −2.72 GPa, which is a bulk modulus of 141 GPa. Each 1% of volume changes a by 0.44%, b by 0.40% and c by 0.16%.", "The integral of the spin density's size, which is 0.23 μB per atom, changes by −2.70% when squeezed and by +2.03% when stretched, so d ln m/d ln V is 1.18.", "The remaining notes are on the crystal's structure and ground state.", "The crystal's relaxation began in space group P2/m with 12 atoms in the primitive cell, and ended within 0.03 Å of the higher symmetry of space group Cmmm."]}, "run_times": {"this_property": ["r²SCAN relaxation in a fixed cell, 7 runs (24 atoms, 250 k-points, spin-polarised): from 48 s (3 steps) to 92 s (5 steps) on 16 vCPUs (AMD EPYC), summing to 7.5 min."]}}